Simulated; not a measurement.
{"material": "amorphous SiO₂/largely crystalline HfO₂ with an oxide layer of 50% Al and 50% Lu", "family": "dipole layers between amorphous silica and largely crystalline hafnia", "design": {"dopant": "Al", "codopant": "Lu", "share": 50}, "added_cations_1e14_per_cm2": {"Al": 3.63, "Lu": 3.63}, "method": "Learned potentials made this structure. NEP89 quenched the two films, and PET-MAD relaxed them, and then, with every mass set to 25 u, melted the middle of the stack at 5000 K, held it at 3200 K for 4.5 ps, cooled it to 1400 K in 9 ps and then to 100 K, and relaxed it. r²SCAN at 500 eV (PAW, Γ point, dipole correction) then relaxed it for up to 12 steps, towards 0.12 eV/Å. Atoms tagged 0 stayed where the potentials put them, and those tagged 2 moved as one body. The undoped stacks' and crystalline oxides' values were calculated beforehand in the DFT code, with the same PAW files. A threshold shift is the vacuum step of a blank, which is the same stack with a layer of HfO₂, less this stack's.", "check_against_measurements": "This method missed its check: for six elements, differences between mean shifts were 0.32 V off, where 0.25 was allowed and predicting no change gives 0.44. That supports a large change's direction, and not its size. The other quantities are unchecked. Measured with Al alone, in other stacks: +40 mV for each 10¹⁴/cm² (Suarez-Segovia et al., IEEE Electron Device Letters), and +0.12 V for 0.56 nm of its oxide (Zheng et al., IEEE Transactions on Electron Devices, 2022). No measured shift was compared for Lu.", "limits": "There is no silicon channel, gate metal or fixed charge, and the layer was put at the interface by hand. The potentials have no explicit long-range electrostatics. PET-MAD's energies favour large dipoles more than r²SCAN's do, so it probably exaggerates differences between layers. The slab's free faces can set its gap. The melt's height is fixed by an assumed volume for each oxide, which the added thickness mostly repeats.", "note": "This is one small glass. Its step scatters from glass to glass by 0.6 to 1.2 V, depending on the layer, so only the mean of many is a prediction. A state's shares are as the DFT code divides it among the atoms, and another division would give other shares.", "zero_of_the_shifts": "The blank only adds HfO₂ to HfO₂, which should shift nothing, yet its vacuum step lies 0.26 ± 0.05 V from that of the stack with no layer, for an unknown cause. So the zero of these shifts is unsure by about that much, and those from the blank were mostly more negative than the measured ones. This layer's mean shift is negative from the blank and positive from the stack with no layer, so the calculation doesn't show which way it moves a threshold.", "threshold_shift_of_all_cells_V": {"mean": -0.135, "standard_error": 0.084, "cells": 128, "mean_from_the_stack_with_no_layer": 0.13}, "r2SCAN": {"vacuum_step_hafnia_less_silica_eV": -2.118, "slab_gap_eV": 3.789, "highest_filled_state_shares": {"O": 0.87, "Si": 0.0, "Hf": 0.0, "Lu": 0.09, "Al": 0.02}, "lowest_empty_state_shares": {"O": 0.4, "Si": 0.0, "Hf": 0.59, "Lu": 0.01, "Al": 0.0}, "threshold_shift_V": 0.69, "largest_force_left_eV_per_angstrom": 0.095, "dopants": {"Al": {"effective_coordination_number": 3.85, "oxygen_bond_angstrom": 1.762, "share_of_its_oxygens_on_Si": 0.4, "share_of_its_oxygens_on_Hf": 0.53}, "Lu": {"effective_coordination_number": 5.2, "oxygen_bond_angstrom": 2.185, "share_of_its_oxygens_on_Si": 0.24, "share_of_its_oxygens_on_Hf": 0.76}}, "Si_O_Si_bridges": 42, "oxygens_on_one_Si": 13, "O_O_bonds": 0}, "structure_from_the_learned_potentials": {"cell_angstrom": [10.5, 10.5, 29.0], "elements": "O Si Si Si O O O Si O O O Si Si O Si O Si Si Si O Si O O Si O O O Si Si O O O O O Si O O Si O O Si O O O O Si O O Si O O O O Si O Si O O O Si Si O O Si O O O O O O O O O O O O O O O Hf O O O Hf O O O Hf O O Hf O Hf O O O O Hf O O O Hf O O Hf O O Hf Hf Hf O O O Hf O Hf O O O O O Hf Hf Hf Hf O O O Hf Hf O O Hf O O O Hf Hf Hf O Hf O O O Lu O O Lu O O O O O O O Al Lu Al Al O O Lu Al O", "tags": "00111100000110111001000110100110001110100111110011010100111110001101111012212111111212121221211121122221122121122121221212122111122212221121222111111111111111111111", "positions_angstrom": [[3.377, 3.662, 6.005], [4.443, 4.417, 6.989], [7.203, 6.597, 9.186], [2.37, 0.936, 14.837], [7.789, 7.815, 12.72], [0.83, 7.614, 12.896], [4.053, 10.207, 8.453], [3.452, 9.07, 7.451], [10.32, 10.194, 5.818], [0.429, 7.787, 7.102], [9.6, 4.135, 7.316], [3.249, 9.762, 12.332], [4.627, 0.402, 9.796], [0.727, 4.237, 5.361], [3.125, 3.341, 16.627], [3.788, 1.775, 9.905], [0.734, 8.388, 11.42], [1.226, 7.245, 8.45], [0.24, 4.218, 8.435], [2.705, 5.651, 13.048], [5.361, 7.169, 6.933], [0.87, 9.965, 8.273], [9.397, 2.346, 5.328], [8.214, 8.584, 11.355], [0.354, 1.381, 10.264], [4.699, 8.564, 6.546], [9.1, 3.502, 14.715], [9.644, 3.925, 5.729], [10.428, 0.563, 8.948], [1.907, 9.492, 11.453], [8.931, 10.394, 9.251], [4.219, 6.012, 6.866], [7.773, 5.666, 7.961], [6.551, 6.678, 5.941], [9.783, 2.534, 10.765], [8.266, 2.012, 10.477], [10.144, 3.825, 9.863], [0.819, 9.331, 6.773], [3.541, 1.996, 15.438], [2.749, 7.837, 8.288], [1.814, 3.294, 6.208], [8.034, 7.777, 9.944], [4.143, 3.432, 13.251], [2.933, 0.452, 13.406], [5.21, 5.481, 12.16], [3.76, 4.706, 12.375], [6.019, 4.172, 6.596], [0.948, 5.666, 8.546], [7.687, 0.54, 10.102], [6.204, 0.67, 9.467], [9.992, 1.498, 7.695], [9.764, 9.007, 11.542], [1.41, 1.772, 5.797], [4.182, 3.329, 9.974], [2.364, 9.515, 6.322], [7.235, 5.285, 6.451], [3.582, 8.446, 13.238], [3.196, 4.183, 10.929], [0.796, 7.654, 9.985], [8.91, 3.943, 13.16], [6.387, 4.58, 11.467], [4.112, 3.984, 8.513], [5.928, 7.349, 8.461], [10.37, 1.303, 6.114], [7.067, 5.54, 10.384], [9.849, 2.892, 12.315], [1.483, 3.366, 7.806], [7.431, 10.007, 11.339], [4.393, 10.121, 11.223], [7.385, 3.94, 12.568], [5.672, 3.394, 10.617], [8.346, 4.826, 5.335], [8.846, 3.88, 19.651], [3.394, 5.334, 21.855], [10.393, 0.083, 21.852], [9.455, 5.428, 12.897], [6.892, 7.862, 21.665], [4.854, 3.981, 19.522], [2.521, 7.137, 15.433], [3.67, 8.417, 19.53], [5.104, 6.766, 19.942], [1.191, 3.878, 19.87], [0.175, 6.936, 18.046], [10.394, 3.86, 23.241], [0.107, 6.192, 15.379], [8.642, 2.566, 23.612], [5.486, 1.363, 20.077], [1.643, 1.197, 22.134], [0.958, 1.683, 14.854], [5.142, 7.819, 23.62], [3.394, 3.859, 23.237], [5.732, 9.104, 19.326], [5.145, 1.196, 22.135], [0.139, 1.732, 17.588], [6.818, 2.108, 18.11], [2.823, 4.546, 17.907], [3.392, 2.608, 21.651], [10.232, 2.388, 19.464], [3.588, 9.871, 18.084], [1.647, 5.007, 23.671], [3.393, 0.081, 21.849], [8.643, 6.452, 22.152], [1.642, 2.566, 23.605], [10.378, 9.541, 17.776], [9.447, 6.984, 14.064], [8.644, 10.263, 23.668], [10.394, 5.336, 21.859], [7.068, 7.518, 19.472], [10.392, 9.116, 23.247], [1.681, 0.167, 18.014], [7.997, 7.683, 17.612], [5.143, 2.565, 23.607], [10.386, 2.612, 21.653], [0.04, 3.066, 15.962], [5.144, 5.006, 23.67], [10.41, 8.317, 19.535], [10.384, 7.863, 21.666], [8.641, 7.82, 23.627], [7.757, 6.306, 15.083], [6.892, 2.61, 21.652], [6.872, 5.418, 18.242], [8.643, 1.199, 22.137], [6.753, 3.32, 19.581], [5.146, 6.448, 22.148], [6.895, 3.858, 23.24], [8.636, 1.283, 20.042], [7.604, 10.35, 17.349], [1.857, 4.006, 15.783], [7.047, 0.195, 19.287], [3.393, 9.115, 23.244], [6.895, 5.335, 21.857], [1.644, 10.262, 23.665], [10.352, 5.35, 19.372], [5.142, 10.261, 23.666], [1.641, 7.82, 23.619], [8.645, 5.008, 23.672], [1.456, 5.997, 16.761], [3.003, 3.104, 19.583], [6.894, 9.114, 23.246], [1.323, 6.606, 20.132], [1.644, 6.449, 22.149], [6.894, 0.081, 21.852], [3.391, 7.859, 21.663], [8.853, 6.601, 20.064], [6.682, 8.19, 14.551], [4.585, 4.009, 16.223], [5.43, 9.662, 15.38], [6.01, 0.933, 16.379], [2.245, 10.249, 15.966], [10.474, 4.442, 17.54], [8.418, 9.119, 19.744], [2.935, 2.121, 17.788], [8.693, 8.764, 15.188], [1.694, 9.251, 19.599], [6.343, 2.159, 14.879], [2.402, 7.184, 13.672], [3.838, 8.609, 16.273], [8.819, 9.146, 16.914], [7.219, 6.352, 16.735], [3.203, 7.237, 17.993], [5.571, 7.039, 16.411], [4.698, 5.618, 17.991], [4.928, 3.052, 14.685], [1.612, 1.372, 19.887]]}, "structure_after_r2SCAN": {"cell_angstrom": [10.5, 10.5, 29.0], "elements": "O Si Si Si O O O Si O O O Si Si O Si O Si Si Si O Si O O Si O O O Si Si O O O O O Si O O Si O O Si O O O O Si O O Si O O O O Si O Si O O O Si Si O O Si O O O O O O O O O O O O O O O Hf O O O Hf O O O Hf O O Hf O Hf O O O O Hf O O O Hf O O Hf O O Hf Hf Hf O O O Hf O Hf O O O O O Hf Hf Hf Hf O O O Hf Hf O O Hf O O O Hf Hf Hf O Hf O O O Lu O O Lu O O O O O O O Al Lu Al Al O O Lu Al O", "tags": "00111100000110111001000110100110001110100111110011010100111110001101111012212111111212121221211121122221122121122121221212122111122212221121222111111111111111111111", "positions_angstrom": [[3.377, 3.662, 6.005], [4.443, 4.417, 6.989], [7.218, 6.616, 9.162], [2.482, 0.932, 14.697], [7.856, 7.776, 12.577], [0.884, 7.671, 12.826], [4.053, 10.207, 8.453], [3.452, 9.07, 7.451], [10.32, 10.194, 5.818], [0.429, 7.787, 7.102], [9.6, 4.135, 7.316], [3.327, 9.749, 12.226], [4.67, 0.413, 9.75], [0.727, 4.237, 5.361], [3.239, 3.323, 16.476], [3.829, 1.776, 9.918], [0.77, 8.454, 11.364], [1.226, 7.245, 8.45], [0.24, 4.218, 8.435], [2.661, 5.63, 12.991], [5.361, 7.169, 6.933], [0.87, 9.965, 8.273], [9.397, 2.346, 5.328], [8.271, 8.599, 11.246], [0.354, 1.371, 10.267], [4.699, 8.564, 6.546], [9.143, 3.527, 14.668], [9.644, 3.925, 5.729], [10.428, 0.563, 8.948], [1.962, 9.533, 11.367], [8.933, 10.388, 9.214], [4.219, 6.012, 6.866], [7.773, 5.666, 7.961], [6.551, 6.678, 5.941], [9.78, 2.525, 10.748], [8.267, 2.006, 10.451], [10.141, 3.818, 9.859], [0.819, 9.331, 6.773], [3.654, 1.975, 15.31], [2.749, 7.837, 8.288], [1.814, 3.294, 6.208], [8.128, 7.788, 9.838], [4.135, 3.413, 13.174], [3.059, 0.456, 13.278], [5.185, 5.498, 12.163], [3.738, 4.703, 12.331], [6.019, 4.172, 6.596], [0.948, 5.666, 8.546], [7.693, 0.547, 10.046], [6.228, 0.699, 9.386], [9.992, 1.498, 7.695], [9.804, 9.081, 11.492], [1.41, 1.772, 5.797], [4.203, 3.334, 9.963], [2.364, 9.515, 6.322], [7.235, 5.285, 6.451], [3.638, 8.422, 13.114], [3.194, 4.189, 10.886], [0.79, 7.665, 9.971], [8.928, 3.958, 13.113], [6.382, 4.632, 11.458], [4.112, 3.984, 8.513], [5.928, 7.349, 8.461], [10.37, 1.303, 6.114], [7.052, 5.621, 10.402], [9.83, 2.86, 12.301], [1.483, 3.366, 7.806], [7.436, 9.989, 11.26], [4.489, 10.084, 11.147], [7.386, 4.0, 12.558], [5.692, 3.437, 10.605], [8.346, 4.826, 5.335], [8.971, 3.871, 19.496], [3.525, 5.34, 21.68], [10.524, 0.089, 21.677], [9.526, 5.41, 12.781], [7.024, 7.867, 21.49], [4.983, 3.978, 19.356], [2.629, 7.149, 15.316], [3.814, 8.424, 19.367], [5.245, 6.76, 19.782], [1.322, 3.879, 19.713], [0.312, 6.909, 17.875], [10.525, 3.866, 23.066], [0.225, 6.168, 15.209], [8.773, 2.572, 23.437], [5.63, 1.357, 19.903], [1.774, 1.202, 21.96], [1.07, 1.679, 14.692], [5.274, 7.824, 23.446], [3.525, 3.864, 23.063], [5.872, 9.098, 19.15], [5.276, 1.201, 21.96], [0.276, 1.703, 17.426], [6.951, 2.101, 17.93], [2.948, 4.534, 17.746], [3.523, 2.613, 21.476], [10.362, 2.389, 19.29], [3.738, 9.887, 17.925], [1.778, 5.012, 23.497], [3.524, 0.086, 21.674], [8.774, 6.458, 21.977], [1.774, 2.572, 23.431], [10.5, 9.523, 17.609], [9.547, 6.984, 13.92], [8.775, 10.268, 23.494], [10.525, 5.342, 21.684], [7.199, 7.514, 19.293], [10.523, 9.121, 23.072], [1.814, 0.156, 17.862], [8.123, 7.667, 17.432], [5.274, 2.571, 23.432], [10.517, 2.617, 21.479], [0.147, 3.036, 15.814], [5.275, 5.011, 23.496], [10.55, 8.307, 19.353], [10.515, 7.868, 21.491], [8.772, 7.825, 23.452], [7.867, 6.281, 14.93], [7.023, 2.615, 21.477], [7.007, 5.397, 18.083], [8.774, 1.205, 21.962], [6.885, 3.319, 19.396], [5.277, 6.453, 21.974], [7.026, 3.864, 23.065], [8.778, 1.275, 19.87], [7.73, 10.341, 17.168], [1.963, 3.978, 15.636], [7.191, 0.187, 19.108], [3.524, 9.12, 23.069], [7.026, 5.34, 21.682], [1.776, 10.267, 23.491], [10.474, 5.339, 19.211], [5.273, 10.267, 23.492], [1.772, 7.825, 23.444], [8.776, 5.013, 23.498], [1.561, 5.97, 16.58], [3.131, 3.11, 19.419], [7.025, 9.119, 23.072], [1.439, 6.613, 19.963], [1.775, 6.454, 21.974], [7.025, 0.087, 21.677], [3.522, 7.865, 21.489], [8.982, 6.602, 19.894], [6.758, 8.147, 14.398], [4.704, 3.992, 16.07], [5.55, 9.654, 15.222], [6.104, 0.932, 16.218], [2.364, 10.24, 15.816], [10.593, 4.402, 17.4], [8.542, 9.112, 19.561], [3.056, 2.111, 17.64], [8.8, 8.748, 15.02], [1.834, 9.247, 19.428], [6.437, 2.128, 14.693], [2.452, 7.192, 13.569], [3.966, 8.606, 16.134], [8.938, 9.134, 16.736], [7.351, 6.316, 16.575], [3.366, 7.241, 17.854], [5.704, 7.024, 16.264], [4.825, 5.611, 17.825], [5.027, 3.034, 14.538], [1.737, 1.373, 19.724]]}, "run_times": ["melt and quench of 2 cells with the learned potential PET-MAD, 64 runs (164 atoms): 1,995 to 9,779 s each on 4 vCPUs (AMD EPYC, Intel Xeon).", "r²SCAN relaxation, 128 runs (164 atoms): 112 to 1,323 s each on 16 vCPUs (AMD EPYC, Intel Xeon).", "HSE06 single point, 4 runs (164 atoms): 465 to 847 s each on 16 vCPUs (AMD EPYC, Intel Xeon)."]}